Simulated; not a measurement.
{"formula": "Li2MnF5", "space_group": "C2/c", "property": "magnetic ordering temperature, exchange couplings and magnons", "method": {"name": "r²SCAN+U (U = 1.7 eV on Mn) fit to collinear orders' energies, with a classical Monte Carlo", "program": "The DFT code and UppASD 6.0.2", "known_error": "On oxides and fluorides with a U it was mostly too low, and came within a quarter of the measured ordering temperature for 7 of 9 in our first test but only 1 of 11 in a second, where it gave 0.1 to 2 times the measured one, and it was far too high for a ferromagnetic iodide."}, "notes": ["The couplings are from the energies of collinear orders, with the relaxed crystal held. 16 runs were made, in cells of up to 32 atoms. The k-meshes have 30 to 60 points.", "The Curie–Weiss temperature is much rougher than an ordering temperature, and can have the wrong sign where couplings compete.", "A coupling's neighbours are the number of such pairs that an atom of its first site has, on average.", "With the same couplings, quantum spins S would have mean-field and Curie–Weiss temperatures (S + 1)/S times as large as these classical ones.", "With a U the couplings and magnons may still be too strong. Classical spins order too low, which can hide that in the temperature.", "The remaining notes are on the crystal's structure and ground state.", "In our tests on five chlorides and bromides, the gap in r²SCAN with a U was up to 1.5 eV too narrow. We have tested no fluoride, whose gap may be several eV too narrow.", "r²SCAN+U can choose the wrong magnetic order, or give one to a crystal that really has none."], "caution": "Some of these results are doubtful; see the notes after them.", "values": {"neel_temperature_K": 6.9, "mean_field_temperature_K": 35, "curie_weiss_temperature_K": -31, "model_keeps_the_order": true, "magnon_bandwidth_meV": 4.6, "fastest_magnon_speed_km_per_s": 2.5, "mean_spins_with_what_they_induce_μB": {"Mn": 4.0}, "chief_couplings": [{"pair": "Mn–Mn", "distance_Å": 3.68, "neighbours": 2, "spins": "opposed", "J_meV": -4.37}, {"pair": "Mn–Mn", "distance_Å": 4.97, "neighbours": 2, "spins": "opposed", "J_meV": 0.04}, {"pair": "Mn–Mn", "distance_Å": 5.52, "neighbours": 4, "spins": "half opposed", "J_meV": 0.01}, {"pair": "Mn–Mn", "distance_Å": 5.54, "neighbours": 4, "spins": "half opposed", "J_meV": 0.01}, {"pair": "Mn–Mn", "distance_Å": 6.18, "neighbours": 4, "spins": "parallel", "J_meV": 0.12}, {"pair": "Mn–Mn", "distance_Å": 7.36, "neighbours": 2, "spins": "parallel", "J_meV": -0.01}]}, "measured": ["Measured: Curie-Weiss temperature -66 K (Curie-Weiss fit, high-temperature region, magnetic susceptibility).", "Measured: Curie-Weiss temperature -66 K (powder, magnetic susceptibility)."], "structure": {"cell": {"a": 9.902, "b": 4.968, "c": 7.365, "beta": 112.19}, "sites": [["Li", "8f", 0.1334, 0.4908, 0.238], ["Mn", "4a", 0, 0, 0], ["F", "4e", 0, 0.7842, 0.25], ["F", "8f", 0.0852, 0.3123, 0.4531], ["F", "8f", 0.1804, 0.1485, 0.148]], "relaxed_in": "r²SCAN+U (U = 1.7 eV on Mn)", "starting_structure": "a measured one from the Crystallography Open Database"}, "ground_state": {"method": "r²SCAN+U", "program": "dft", "energy_above_hull_meV_per_atom": 0, "magnetic_order": "antiferromagnetic"}, "notes_on_the_results": {"notes": ["They are fitted to E = −Σ J e·e over pairs of unit vectors, so a positive J favours parallel spins. There are 7 couplings, out to 7.4 Å, which take in those of longer bonds. The fit misses the energies by 0.00 meV per spin, where those energies span 9.2 meV per spin.", "All of one atom's couplings add up to: Mn +9.12 meV. In such a sum each counts as positive where it favours this order. In the model, parallel spins lie 8.6 meV per spin above this order, with the structure held.", "This order isn't quite stable in the model, but cooling it in UppASD finds nothing that is lower by a thousandth of its energy.", "In one direction its order has next to no stiffness, since its layers or chains are hardly coupled or since couplings cancel, and a lone layer or chain of such spins never quite orders. So the Monte Carlo's figure is only an estimate: the temperature at which the order spreads across the finite sample that was simulated, or across one of its layers. Whether and where the real crystal orders would depend on its anisotropy and on quantum fluctuations, which are left out.", "The magnons are from linear spin-wave theory without anisotropy. The long waves' speed in the slowest direction couldn't be settled."]}, "run_times": {"this_property": ["r²SCAN+U single point, 15 runs (spin-polarised): from 7 s (16 atoms, 60 k-points) to 19 s (32 atoms, 36 k-points) on 16 vCPUs (AMD EPYC), summing to 2.9 min.", "r²SCAN+U single point (16 atoms, 60 k-points, spin-polarised): 14 s on 4 vCPUs (AMD EPYC).", "UppASD, classical Heisenberg Monte Carlo temperature scan with the model's ground state and spin waves (4 spins and 36 couplings per cell, supercells of some thousands of spins): 20 s on 16 vCPUs (Intel Xeon).", "Together these used 53 vCPU-minutes."]}}